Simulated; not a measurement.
{"formula": "CaCrAl11", "space_group": "C2/m", "property": "electric field gradients and quadrupole couplings", "method": {"name": "r²SCAN", "program": "dft", "known_error": "In our tests on 74 crystals, none a known magnet or with a U, 83 quadrupole couplings lay typically 10% from the measured ones, but small ones can be far off, and in four salts with nearly degenerate d orbitals Fe's Mössbauer splittings were mostly 1.6 to 3 times too large."}, "notes": ["The gradients are for atoms at rest. Vzz is the tensor's principal value of largest size. A coupling is the size of eQVzz/h, for the isotope's tabulated quadrupole moment Q (Stone, IAEA, INDC(NDS)-0833, 2021). A site's number counts its element's sites in the structure's order.", "The gradients are those of the magnetic state, whose order, uneven filling of the orbitals or slight distortion can give a site a gradient or an asymmetry that the structure's symmetry forbids. Where it makes a site's atoms differ, the largest is given. An NQR line leaves out the hyperfine field of that order, which would split it.", "The remaining notes are on the crystal's structure and ground state.", "r²SCAN puts the magnetic metals Cr, Fe and Co too low in energy beside many of their compounds, so one that has been made can seem unstable, most of all where that element is among its competing phases.", "r²SCAN can give a metal moments that are too large, or that the real one lacks, and can choose the wrong order."], "caution": "Some of these results are doubtful; see the notes after them.", "structure": {"cell": {"a": 5.23, "b": 12.858, "c": 7.086, "beta": 111.58}, "sites": [["Ca", "2a", 0, 0, 0], ["Cr", "2d", 0, 0.5, 0.5], ["Al", "2c", 0, 0, 0.5], ["Al", "4e", 0.25, 0.25, 0], ["Al", "8j", 0.1062, 0.3908, 0.2253], ["Al", "8j", 0.1921, 0.1734, 0.3602]], "relaxed_in": "r²SCAN", "starting_structure": "a calculated one from the Alexandria database"}, "values": {"sites": {"Ca": {"Vzz_1e21_V_per_m2": -1.23, "asymmetry": 0.38, "isotope": "43Ca", "quadrupole_coupling_size_MHz": 1.21, "highest_NQR_line_MHz": 0.255}, "Cr": {"Vzz_1e21_V_per_m2": 1.27, "asymmetry": 0.37, "isotope": "53Cr", "quadrupole_coupling_size_MHz": 4.62, "highest_NQR_line_MHz": 2.36}, "Al1": {"Vzz_1e21_V_per_m2": -2.99, "asymmetry": 0.19, "Vzz_axis": "along a (towards a neighbouring Cr)", "isotope": "27Al", "quadrupole_coupling_size_MHz": 10.6, "highest_NQR_line_MHz": 3.15}, "Al2": {"Vzz_1e21_V_per_m2": 0.99, "asymmetry": 0.44, "Vzz_axis": "at 84° to its shortest bond (to Al)", "isotope": "27Al", "quadrupole_coupling_size_MHz": 3.52, "highest_NQR_line_MHz": 1.02}, "Al3": {"Vzz_1e21_V_per_m2": 1.87, "asymmetry": 0.92, "Vzz_axis": "at 87° to its shortest bond (to Cr)", "isotope": "27Al", "quadrupole_coupling_size_MHz": 6.64, "highest_NQR_line_MHz": 1.78}, "Al4": {"Vzz_1e21_V_per_m2": -1.73, "asymmetry": 0.65, "Vzz_axis": "at 45° to its shortest bond (to Al)", "isotope": "27Al", "quadrupole_coupling_size_MHz": 6.12, "highest_NQR_line_MHz": 1.72}}}, "ground_state": {"method": "r²SCAN", "program": "dft", "energy_above_hull_meV_per_atom": 30, "magnetic_order": "antiferromagnetic"}, "notes_on_the_results": {"notes": ["By Löwdin's projections, Al1's p orbital along the axis of Vzz holds 0.84 electrons, and the two across it 0.71 each on average; Al3's p orbital along the axis of Vzz holds 0.68 electrons, and the two across it 0.75 each on average; Al4's p orbital along the axis of Vzz holds 0.76 electrons, and the two across it 0.65 each on average. These counts move charge from anions to cations, so they compare only between sites with like neighbours, and to about 0.03 electron. In our tests an imbalance of under 0.2 electron followed the gradient poorly.", "At Ca and Cr, a coarser mesh of k-points may change the gradient by up to a quarter, or by 0.04 × 10²¹ V/m² where it is small.", "Where the asymmetry is near 1, Vzz's sign and axis say little."]}, "run_times": {"this_property": ["r²SCAN single point with electric field gradients, 2 runs (26 atoms, spin-polarised): 24 s (128 k-points) and 39 s (240 k-points) on 16 vCPUs (AMD EPYC).", "r²SCAN single point (26 atoms, 192 k-points, spin-polarised): 35 s on 16 vCPUs (AMD EPYC).", "Together these used 26 vCPU-minutes."]}}